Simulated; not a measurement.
{"formula": "Pd4In3Sn", "space_group": "Im-3m", "property": "electric field gradients and quadrupole couplings", "method": {"name": "r²SCAN", "program": "our DFT code", "known_error": "In our tests on 74 crystals, 83 quadrupole couplings of various elements lay typically 10% from the measured ones, and within 25% four times in five, though small ones can be far off."}, "notes": ["The gradients are for atoms at rest. Vzz is the tensor's principal value of largest size. A coupling is the size of eQVzz/h, for the isotope's tabulated quadrupole moment Q (Stone, IAEA, INDC(NDS)-0833, 2021).", "Spin–orbit coupling is left out, which can move the gradients at and beside In and Sn. In our tests it moved some heavy elements' by next to nothing, and Bi's in Bi₂Se₃ by over half.", "The gradient at Pd is what is left of large parts that cancel. In our repeats of gradients over 0.3 × 10²¹ V/m² that passed our other checks, our DFT code's and VASP's sizes differed by over a quarter at 3 of 36 sites of Pd and 12 of 55 of Pt."], "caution": "Some of these results are doubtful; see the notes after them.", "values": {"sites": {"Pd": {"Vzz_1e21_V_per_m2": 0.74, "asymmetry": 0.0, "isotope": "105Pd", "quadrupole_coupling_size_MHz": 11.9, "highest_NQR_line_MHz": 3.56}, "In": {"Vzz_1e21_V_per_m2": 2.77, "asymmetry": 0.0, "Vzz_axis": "along ⟨100⟩", "isotope": "115In", "quadrupole_coupling_size_MHz": 51.6, "highest_NQR_line_MHz": 8.61}, "Sn": {"Vzz_1e21_V_per_m2": 0.0}}}, "structure": {"cell": {"a": 6.564}, "sites": [["Pd", "8c", 0.25, 0.25, 0.25], ["In", "6b", 0, 0.5, 0.5], ["Sn", "2a", 0, 0, 0]], "relaxed_in": "r²SCAN", "starting_structure": "a calculated one from the Alexandria database"}, "ground_state": {"method": "r²SCAN", "program": "our DFT code", "energy_above_hull_meV_per_atom": 49, "magnetic_order": "none"}, "notes_on_the_results": {"notes": ["Among the atoms of In, Vzz lies along 3 different directions.", "By Löwdin's projections, In's p orbital along the axis of Vzz holds 0.69 electrons, and the two across it 0.73 each on average. These counts move charge from anions to cations, so they compare only between sites with like neighbours, and to about 0.03 electron. In our tests an imbalance of under 0.2 electron followed the gradient poorly.", "At Pd, a coarser mesh of k-points may change the gradient by up to a quarter, or by 0.04 × 10²¹ V/m² where it is small."]}, "run_times": {"this_property": ["Our DFT code, r²SCAN single point with electric field gradients, 2 runs (8 atoms): 6 s (11×11×11 k-mesh) and 10 s (15×15×15 k-mesh) on 4 vCPUs (AMD EPYC).", "Our DFT code, r²SCAN single point (8 atoms, 9×9×9 k-mesh): 6 s on 4 vCPUs (AMD EPYC).", "Together these used 88 vCPU-seconds."]}}